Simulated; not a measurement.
{"formula": "Ba3Mg2Au4Ga2", "space_group": "P-3m1", "property": "Bader charges", "method": {"name": "r²SCAN, with Bader's analysis of the density", "program": "our DFT code", "known_error": "In our tests on over 100 crystals, our DFT code's and VASP's mean charges of an element differed by 0.01 e in the median, and by about 0.3 e at most, in perchlorates, where our DFT code's match a calculation with all the electrons."}, "notes": ["Sites are numbered by element in the order of the structure's list, and are given only where an element's atoms differ by 0.05 e or more.", "A Bader charge is not an oxidation state: in a salt it's usually smaller, and in an alloy it also counts how the atoms share the space.", "Our own script averages the atoms' charges, and gives any maximum of the density on a bond between two like atoms of a non-metal or metalloid to those atoms.", "Electrons between the atoms, as in an electride, count as an atom's unless the density has a maximum there.", "The values leave out spin–orbit coupling."], "caution": "The crystal's structure or ground state is in some doubt; see the notes after the results.", "structure": {"cell": {"a": 4.59, "c": 16.993}, "sites": [["Ba", "1a", 0, 0, 0], ["Ba", "2c", 0, 0, 0.2737], ["Mg", "2d", "1/3", "2/3", 0.443], ["Au", "2d", "1/3", "2/3", 0.1375], ["Au", "2d", "1/3", "2/3", 0.6019], ["Ga", "2d", "1/3", "2/3", 0.8626]], "relaxed_in": "r²SCAN", "starting_structure": "a calculated one from the Alexandria database"}, "values": {"mean_charges_e": {"Ba": 1.27, "Mg": 1.41, "Au": -1.61, "Ga": -0.09}, "charges_of_unlike_sites_e": {"Au1": -1.18, "Au2": -2.05}, "mean_basin_volumes_Å3": {"Ba": 28.3, "Mg": 9.2, "Au": 39.8, "Ga": 23.8}}, "ground_state": {"method": "r²SCAN", "program": "our DFT code", "energy_above_hull_meV_per_atom": 91, "magnetic_order": "none", "kind_of_order_is_decided_in_this_method": false}, "notes_on_the_results": {"notes": ["The remaining notes are on the crystal's structure and ground state.", "The magnetic order is undecided, since the lowest states are too close to rank with confidence."]}, "run_times": {"this_property": ["Our DFT code, r²SCAN single point with Bader charges (11 atoms, 363 k-points): 34 s on 4 vCPUs (AMD EPYC)."]}}